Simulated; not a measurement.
{"formula": "Mg2HgZnSe4", "space_group": "I-42m", "property": "lattice thermal conductivity", "of": {"temperature_K": 600}, "method": {"name": "the phonons' Boltzmann equation with three-phonon, four-phonon and isotope scattering, and wave-like tunnelling between branches, on forces from r²SCAN+rVV10", "program": "The DFT code, phono3py 4.13 and FourPhonon 1.3, with our own scripts for the force constants", "known_error": "In our tests near 300 K, some in PBEsol, crystals that were too anharmonic for this method or had imaginary modes came out at 0.3 to 4 times the measured value."}, "notes": ["Mg and Hg are ordered here on sites with like surroundings, over which a real sample may mix them at random. The conductivity is the ordered model's. Scattering by disorder is left out, so the disordered alloy's may be several times lower, above all where it mixes unlike masses.", "Wavevectors q are in the reciprocal axes of the conventional cell.", "The values leave out spin–orbit coupling.", "The remaining notes are on the crystal's structure and ground state.", "The gap in r²SCAN+rVV10 is typically 20 to 30% too narrow, by our tests.", "With spin–orbit coupling a gap in r²SCAN+rVV10 is usually too narrow, so it needn't be nearer the real one than the gap without."], "caution": "Some of these results are doubtful; see the notes after them.", "values": {"conductivity_W_per_m_K": null}, "structure": {"cell": {"a": 5.936, "c": 11.681}, "sites": [["Mg", "4d", 0, 0.5, 0.25], ["Hg", "2a", 0, 0, 0], ["Zn", "2b", 0, 0, 0.5], ["Se", "8i", 0.2338, 0.2338, 0.3747]], "relaxed_in": "r²SCAN+rVV10", "starting_structure": "a calculated one from the Alexandria database"}, "ground_state": {"method": "r²SCAN+rVV10", "program": "dft", "energy_above_hull_meV_per_atom": 29, "magnetic_order": "none"}, "notes_on_the_results": {"notes": ["The conductivity isn't settled, since in displacements as large as thermal motion's at 600 K the cubic forces are 33.2% of the harmonic ones, and we trust force constants of the lattice at rest only up to 30%. Its phonons' widths are on average 5.4% of their frequencies. The fitted force constants give no imaginary phonon.", "The solution itself came to 1.04 W/(m K), as a mean over directions. That and the figures below may be far off, and count as no values. In our tests, crystals that were too anharmonic mostly came out at 0.4 to 0.9 times their measured conductivities, but CuI at 4 times. The force constants were fitted to the forces in 140 randomly displaced supercells, with Born charges found by perturbation theory with r²SCAN.", "By direction, the solution came to 1.09 W/(m K) in the plane of a and b, and 0.93 along c.", "The heat capacity is 1.58 MJ/(m³ K). In displacements as large as classical thermal motion's, the cubic forces are 33% of the harmonic ones. The strongest bonds set that figure, which says little of a loosely held atom. Over all the modes, most of which carry little heat, the phonons' widths are on average 5.4% of their frequencies, and would be 2.9% without four-phonon scattering. Four-phonon collisions make 39% of the scattering of those that carry the heat.", "Half of the heat is carried by phonons below 28 cm⁻¹, and nine tenths below 109, in a spectrum that reaches 329 and whose widest gap runs from 223 to 274. Half is carried by free paths of over 8.8 nm, in modes that hold 0.84% of the heat capacity. Half is carried by phonons that are faster than 1.7 km/s, and half by those that live longer than 5.8 ps. These medians follow whichever modes still carry the heat, so more scattering can raise them.", "By frequency, in steps of 20 cm⁻¹ from zero, the shares of the heat are 37, 19, 7, 13, 10, 7 and 3%, with 4% above 140. By branch, counted from the lowest at each wavevector, the first 6 carry 22, 23, 11, 3, 5 and 6%, and the other 18 together 30%.", "These are the 8 modes with the largest shares of the heat on this mesh of 1,210 wavevectors, each with its number of equivalent wavevectors, its frequency, speed and lifetime, and their joint share: branch 2 at q = (1/11, 0, 0), ×4, 12 cm⁻¹, 2.1 km/s, 110 ps, 6.5%; branch 1 at q = (1/11, 0, 0), ×4, 10 cm⁻¹, 1.9 km/s, 86 ps, 4.2%; branch 3 at q = (1/11, 0, 0), ×4, 19 cm⁻¹, 3.5 km/s, 26 ps, 4.1%; branch 1 at q = (1/11, 0, 1/5), ×8, 11 cm⁻¹, 1.4 km/s, 76 ps, 3.4%; branch 2 at q = (0, 0, 1/5), ×2, 12 cm⁻¹, 2.0 km/s, 100 ps, 3.1%; branch 1 at q = (0, 0, 1/5), ×2, 12 cm⁻¹, 2.0 km/s, 100 ps, 3.1%; branch 2 at q = (1/11, 0, 1/5), ×8, 18 cm⁻¹, 2.1 km/s, 28 ps, 3.0%; branch 2 at q = (1/11, 1/11, 1/5), ×8, 15 cm⁻¹, 1.6 km/s, 44 ps, 2.3%. The modes nearest Γ also stand for the longer waves that the mesh misses, so their shares, and those of the lowest frequencies, depend on the mesh. The four-phonon rates are sampled at random, so the lifetime and share of a mode that is scattered mostly that way can be far off.", "It would be 66% higher without four-phonon scattering, 1% higher with one isotope of each element, and the same by relaxation times, which treat every collision as resisting the flow. Tunnelling between modes gives 14% of it, or 0.15 W/(m K), which is left out of the shares of the heat above. Our own correction for the longest sound waves, which phono3py's mesh samples poorly, gives 13% of the conductivity. In grains of 100 nm, whose walls scatter every phonon, it is 0.79 W/(m K), or 76% as much. Of the heat in those grains, tunnelling aside, half is carried below 59 cm⁻¹ and nine tenths below 117, and the lowest three branches carry 42%. With the bulk crystal's tunnelling, the conductivity within such a grain is 0.86 W/(m K) along a, 0.86 along b and 0.65 along c. Tunnelling isn't calculated again for the mean values without four-phonon scattering, with one isotope of each element and in grains, but is held at 0.15 W/(m K).", "By the fitted force constants, the lowest optical mode at Γ is 40 cm⁻¹, moving the atoms mostly along c, with 52% of its kinetic energy on Hg, 24% on Se and 23% on Zn; and the lowest mode of the waves that double the cell, at q = (1/2, 1/2, 0), is 30 cm⁻¹, moving the atoms mostly perpendicular to c, with 67% of its kinetic energy on Hg and 24% on Se. Under 40 cm⁻¹ the fit can be off by tens of cm⁻¹, and can hide a weak instability.", "At 600 K its phonons are strongly damped. Heat then also shifts their frequencies, which is left out, and can change the value by a third or more.", "A separate calculation of its harmonic spectrum, by frozen waves, found no imaginary mode at its own wavevectors."]}, "run_times": {"this_property": ["Drawing of randomly displaced supercells: 1 s on 4 vCPUs (AMD EPYC).", "r²SCAN+rVV10 single point, 116 runs: from 9 s (32 atoms, 2×2×2 k-mesh) to 49 s (32 atoms, 12 k-points) on 16 vCPUs (AMD EPYC), summing to 30 min.", "r²SCAN+rVV10 single point, 28 runs (24 atoms): from 18 s (9 k-points) to 36 s (12 k-points) on 4 vCPUs (AMD EPYC), summing to 11 min.", "r²SCAN DFPT permittivity and Born charges with their ground state (8 atoms, 75 k-points, 7×7×7 k-mesh for the density and further k-points of its own for the field's response): 94 s on 4 vCPUs (AMD EPYC).", "phono3py and FourPhonon, phonon Boltzmann transport with three-phonon scattering and randomly sampled four-phonon processes, after a fit of force constants to given forces (8 atoms, 1,210 three-phonon q-points): 2.7 min on 16 vCPUs (Intel Xeon).", "Together these used 9.5 vCPU-hours."]}}